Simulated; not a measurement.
{"formula": "GdAg2", "space_group": "I4/mmm", "property": "relaxed structure and ground state", "method": {"name": "revPBE+D3", "program": "dft", "in_general": "The crystal is relaxed with density functional theory in a plane-wave PAW code, using revPBE+D3, with spin. That is revPBE, a GGA functional, with the D3(BJ) correction for dispersion forces. DFT starts from a learned potential's guess (PET-MAD or PET-OMat) where that lies near the starting structure, and from the starting structure too where the guess goes far. A few collinear magnetic orders are tried wherever a moment survives, and the relaxation keeps the starting symmetry unless such an order lowers it. All this is at 0 K, for perfectly ordered crystals, without zero-point energy, spin–orbit coupling or a Hubbard U."}, "structure": {"cell": {"a": 3.67, "c": 9.265}, "sites": [["Gd", "2a", 0, 0, 0], ["Ag", "4e", 0, 0, 0.3273]], "relaxed_in": "revPBE+D3", "starting_structure": "a measured one from the Crystallography Open Database", "before_relaxation": {"space_group": "I4/mmm", "cell": {"a": 3.743, "c": 9.352}, "sites": [["Gd", "2a", 0, 0, 0], ["Ag", "4e", 0, 0, 0.327]]}}, "values": {"volume_Å3_per_atom": 20.8, "density_g_per_cm3": 9.93, "formation_energy_eV_per_atom": -0.27, "band_gap_eV": 0.0, "magnetic_order": "antiferromagnetic", "net_spin_moment_μB_per_formula_unit": 0.0, "largest_atomic_spin_moment_μB": 7.01}, "measured": ["Measured at an unlisted temperature: a = 3.743 Å and c = 9.352 Å (Gignoux et al., Journal of Magnetism and Magnetic Materials, 1991; COD 1509804). The relaxed volume is 4.8% smaller. In the measured cell, the relaxed fractional coordinates put every atom within 0.01 Å of its measured place."], "notes_on_the_results": {"notes": ["Relaxed GdAg₂: space group I4/mmm, 3 atoms in the primitive cell, 20.80 Å³ per atom, 9.93 g/cm³", "Neighbours: Gd has 10 Ag (2 at 3.03 and 8 at 3.05 Å) and 4 Gd at 3.67 Å. Ag has 5 Ag (4 at 2.96 and 1 at 3.20 Å) and 5 Gd (1 at 3.03 and 4 at 3.05 Å).", "Formation energy: −0.270 eV per atom, from hcp Gd (space group P6_3/mmc, antiferromagnetic in revPBE+D3, unlike the real metal) and fcc Ag (space group Fm-3m).", "Magnetism: antiferromagnetic, with no net moment. Spins are opposed in all of the Gd–Gd pairs at 3.67 Å and in none at 5.19 Å. The spins form alternating (110) layers, 2.6 Å apart. The moments within atomic spheres, whose radii are about 0.4 of each atom's shortest bond and so grow with it, are Gd ±7.01 μB.", "This is the lowest state found from five collinear starts. On the structure relaxed from parallel spins, rougher runs with fewer k-points give the states these energies in meV per Gd, by the share of Gd–Gd pairs that are opposed: this order (all at 3.66 Å and half at 5.32 Å), −10.8; half at 3.66 Å and half at 5.32 Å, −6.6; half at 3.66 Å and 1/4 at 5.32 Å, −5.4; none at 3.66 Å and all at 5.32 Å, −2.1; parallel, 0. With each relaxed and with the full k-points, this state lies 9.2 meV per Gd below parallel spins.", "Band gap (revPBE+D3): none, so it is a metal. The density of states at the Fermi level, averaged over about 0.1 eV, is 0.45 per eV per atom."]}, "run_times": {"this_calculation": ["revPBE+D3 single point, 7 runs (spin-polarised): from 3 s (3 atoms, 147 k-points) to 21 s (12 atoms, 128 k-points, light settings) on 4 vCPUs (AMD EPYC), summing to 53 s.", "revPBE+D3 single point (6 atoms, 1,944 k-points, spin-polarised): 7 s on 16 vCPUs (AMD EPYC).", "revPBE+D3 relaxation (3 atoms, 576 k-points, spin-polarised, 6 steps): 8 s on 4 vCPUs (AMD EPYC).", "revPBE+D3 relaxation, 2 runs (spin-polarised, 4 steps): 10 s (3 atoms, 3,888 k-points) and 19 s (6 atoms, 1,944 k-points) on 16 vCPUs (AMD EPYC).", "revPBE+D3 single point with band energies (6 atoms, 1,944 k-points, bands at 312 k-points, spin-polarised): 17 s on 16 vCPUs (AMD EPYC).", "s-dftd3, D3 dispersion energies at several volumes (3 atoms): 1 s on 4 vCPUs (Intel Xeon).", "Together these used 18 vCPU-minutes."]}}